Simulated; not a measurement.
{"formula": "NpO2(SO4)", "space_group": "P2_1/c", "property": "effective masses", "method": {"name": "r²SCAN without spin–orbit coupling or phonons, as the bare bands' conductivity masses, averaged over each edge's carriers at 300 K", "program": "The DFT code and BoltzTraP2 26.3.1"}, "notes": ["A carrier's mass is the harmonic mean over directions.", "The distance to the next band is the least at one k-point, among the states within 0.1 eV of the edge.", "A density-of-states mass is that of one band with both spins which would hold as many carriers.", "The moments are held in their order, which a real crystal may have lost at 300 K. Another order, even of nearly the same energy, can halve or double a heavy mass.", "Values are capped at 50 mₑ. A heavier mass is only rough, and the interpolation's noise can make it far too light.", "In reality an actinide's 5f bands are much changed by spin–orbit coupling and by correlation, which are left out, so the figures for any edge that is made of them are only a rough guide.", "Coordinates of k are in the reciprocal axes of the conventional cell.", "The remaining notes are on the crystal's structure and ground state.", "A partly filled 5f shell has several states in r²SCAN, and a calculation can end in one that is up to 0.1 eV per atom above the lowest, with another gap and another ranking of the magnetic orders.", "The ground state's moments on neptunium are the spins alone, without the orbital moments that spin–orbit coupling brings. The real moments on neptunium, and their order, may be quite different, or they may vanish.", "r²SCAN puts the filled 5f levels of neptunium too high and the empty ones too low, so the real gap may be much wider than r²SCAN's, as it was by 1.5 to 2 eV in our tests of three dioxides.", "With spin–orbit coupling a gap in r²SCAN is usually too narrow, so it needn't be nearer the real one than the gap without.", "r²SCAN can choose the wrong magnetic order, or give one to a crystal that really has none."], "caution": "Some of these results are doubtful; see the notes after them.", "values": {"electron_mass_mₑ": 49, "electron_masses_by_direction_mₑ": {"at 8° from a": 28, "at 8° from the normal to the ab plane": 46, "along b": "over 50"}, "electron_density_of_states_mass_mₑ": 20, "effective_density_of_conduction_states_at_300_K_per_cm3": 2.3e+21, "conduction_bottom_at": "near k = (0.29, 0.04, −0.04)", "distance_to_the_next_conduction_band_of_its_spin_eV": 0.0, "distance_to_the_conduction_bottom_of_the_other_spin_eV": 0.43, "hole_mass_mₑ": "over 50", "hole_masses_by_direction_mₑ": {"at 4° from [10−1]": "over 50", "at 29° from the normal to the bc plane": "over 50", "along b": "over 50"}, "hole_density_of_states_mass_mₑ": 23, "effective_density_of_valence_states_at_300_K_per_cm3": 2.8e+21, "valence_top_at": "near k = (0, 0.32, 0)", "distance_to_the_next_valence_band_of_its_spin_eV": 0.0, "distance_to_the_valence_top_of_the_other_spin_eV": 0.62}, "structure": {"cell": {"a": 6.753, "b": 5.831, "c": 12.816, "beta": 102.67}, "sites": [["Np", "4e", 0.1854, 0.2334, 0.3371], ["S", "4e", 0.2792, 0.5404, 0.1044], ["O", "4e", 0.1048, 0.5321, 0.7736], ["O", "4e", 0.1097, 0.7053, 0.0951], ["O", "4e", 0.2577, 0.4947, 0.3983], ["O", "4e", 0.2472, 0.1577, 0.6703], ["O", "4e", 0.2884, 0.0413, 0.4968], ["O", "4e", 0.4703, 0.6562, 0.1529]], "relaxed_in": "r²SCAN", "starting_structure": "a guess, made by putting other elements into another crystal's structure, and relaxing or resizing it with learned potentials"}, "ground_state": {"method": "r²SCAN", "program": "dft", "energy_above_hull_meV_per_atom": 0, "magnetic_order": "ferromagnetic", "kind_of_order_is_decided_in_this_method": false}, "notes_on_the_results": {"notes": ["Electrons, whose edge lies at a point near k = (0.29, 0.04, −0.04): 28.3 mₑ at 8° from a, 46.5 at 8° from the normal to the ab plane and 230 along b, with a harmonic mean of 48.9. Their density-of-states mass, that of one band with both spins which would hold as many carriers as all their valleys do, is 20.4 mₑ. At the edge's own wavevector, the next band of its spin lies 0.04 eV higher. Among the states within 0.1 eV of the edge, that vertical distance falls to zero. The other spin's edge lies about 0.43 eV higher.", "The valence band comes within 0.02 eV of its top at a point near k = (0.29, 0.04, −0.04) too.", "Holes, whose edge lies at a point near k = (0, 0.32, 0): 72 mₑ at 4° from [10−1], 120 at 29° from the normal to the bc plane and 130 along b, with a harmonic mean of 99. Their band comes within 0.02 eV of that edge at a point near k = (0.29, 0.04, −0.04), where the gap counts as direct. Their density-of-states mass, that of one band with both spins which would hold as many carriers as all their valleys do, is 23.0 mₑ. At the edge's own wavevector, the next band of its spin lies 0.01 eV lower. Among the states within 0.1 eV of the edge, that vertical distance falls to zero. The other spin's edge lies about 0.62 eV lower.", "HSE06 puts the conduction bottom at Γ, so the electrons' masses may differ from these.", "HSE06 puts the valence top at zone-boundary point k = (0, 0.5, 0), so the holes' masses may differ from these.", "The gap of these bands, 1.11 eV, is well under HSE06's, 3.40, so their edges may be other states than the real ones, or have other shapes.", "The remaining notes are on the crystal's structure and ground state.", "The magnetic order is undecided, since the lowest states are too close to rank with confidence."], "on_the_method": {"known_error": "We have no test on magnets or on bands as narrow as its electrons' and holes', whose masses depend strongly on the functional, and whose real carriers often hop as small polarons."}}, "run_times": {"this_property": ["r²SCAN single point with band energies, 6 runs (32 atoms, 105 k-points, spin-polarised): from 1.7 min (bands at 2 k-points) to 21 min (bands at 320 k-points) on 16 vCPUs (Intel Xeon), summing to 44 min.", "BoltzTraP2, band interpolation and Boltzmann transport (32 atoms, 17 bands, 254 irreducible k-points): 4 s on 4 vCPUs (AMD EPYC).", "Together these used 12 vCPU-hours."]}}